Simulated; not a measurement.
{"formula": "Ti2InC", "space_group": "P6_3/mmc", "property": "relaxed structure and ground state", "method": {"name": "revPBE", "program": "dft", "in_general": "The crystal is relaxed with density functional theory in a plane-wave PAW code, using revPBE, a GGA functional, with spin. DFT starts from a learned potential's guess (PET-MAD or PET-OMat) where that lies near the starting structure, and from the starting structure too where the guess goes far. A few collinear magnetic orders are tried wherever a moment survives, and the relaxation keeps the starting symmetry unless such an order lowers it. All this is at 0 K, for perfectly ordered crystals, without zero-point energy, spin–orbit coupling, a Hubbard U or long-range dispersion forces."}, "values": {"volume_Å3_per_atom": 15.48, "density_g_per_cm3": 5.97, "formation_energy_eV_per_atom": -0.658, "band_gap_eV": 0.0, "magnetic_order": "none"}, "structure": {"cell": {"a": 3.161, "c": 14.308}, "sites": [["Ti", "4f", "1/3", "2/3", 0.5777], ["In", "2c", "1/3", "2/3", 0.25], ["C", "2a", 0, 0, 0]], "relaxed_in": "revPBE", "starting_structure": "a calculated one from the Materials Project", "before_relaxation": {"space_group": "P6_3/mmc", "cell": {"a": 3.136, "c": 14.131}, "sites": [["Ti", "4f", "1/3", "2/3", 0.5788], ["In", "2c", "1/3", "2/3", 0.25], ["C", "2a", 0, 0, 0]]}}, "notes_on_the_results": {"notes": ["Relaxed Ti₂InC: space group P6_3/mmc, 8 atoms in the primitive cell, 15.48 Å³ per atom, 5.97 g/cm³", "Neighbours: Ti has 3 C at 2.14 Å, 9 Ti (3 at 2.88 and 6 at 3.16 Å) and 3 In at 3.07 Å. In has 6 Ti at 3.07 Å and 6 In at 3.16 Å [anticuboctahedron]. C has 6 Ti at 2.14 Å [CTi₆ octahedron, angles 85 to 95°].", "Formation energy: −0.658 eV per atom, from hcp Ti (space group P6_3/mmc), tetragonal In (space group I4/mmm) and graphite (space group P6_3/mmc).", "Magnetism: no moments. No lower state came from starting with parallel spins.", "Band gap (revPBE): none, so it is a metal. The density of states at the Fermi level, averaged over about 0.1 eV, is 0.31 per eV per atom."]}, "run_times": {"this_calculation": ["revPBE single point, 5 runs (8 atoms): from 5 s (128 k-points, spin-polarised) to 10 s (1,024 k-points) on 4 vCPUs, summing to 31 s.", "revPBE relaxation (8 atoms, 432 k-points, 7 steps): 9 s on 4 vCPUs (AMD EPYC).", "revPBE single point with band energies (8 atoms, 441 k-points, bands at 164 k-points): 11 s on 4 vCPUs (Intel Xeon).", "Together these used 3.4 vCPU-minutes."]}}